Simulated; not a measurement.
{"material": "amorphous Si₅₉Ba₂₈Mg₁₃ oxynitride with 43% N", "nominal_atomic_percent": {"Ba": 12.13, "Mg": 5.63, "N": 24.37, "O": 32.31, "Si": 25.56}, "how_its_cells_were_made": "The learned potential PET-MAD-S 1.6 cooled 6 melts of about 98 atoms (starting temperature 3700 to 4200 K) at 81 to 93 K/ps, with its pressure corrected to DFT's, to 45% of their starting temperature, and then to 300 K in a few ps. VASP, in r²SCAN+rVV10 without spin, then relaxed each glass's atoms and volume at 0 K. Springs kept the hot anions from pairing. So fast a quench leaves more disorder than a real glass has, and the composition may really crystallise or unmix.", "cell": "Number 5 of 5. One cell's values scatter about the glass's.", "atoms_in_the_cell": {"Ba": 12, "Mg": 5, "N": 24, "O": 31, "Si": 25}, "structure": {"method": "A learned potential's quench, last relaxed in r²SCAN+rVV10 by our DFT code.", "cubic_cell_side_angstrom": 11.286, "positions_angstrom": {"Ba": [[9.87, 11.26, 10.04], [1.75, 3.51, 4.84], [9.53, 10.92, 6.02], [0.86, 9.35, 0.82], [5.38, 8.76, 1.97], [5.54, 11.28, 5.34], [2.87, 4.8, 1.35], [1.2, 4.09, 9.21], [3.85, 0.39, 10.12], [1.27, 7.73, 4.37], [6.91, 3.97, 1.64], [9.02, 6.17, 10.84]], "Mg": [[5.56, 5.55, 7.22], [7.11, 9.59, 9.06], [10.26, 2.6, 0.43], [9.68, 2.6, 7.54], [9.35, 4.06, 5.2]], "N": [[1.24, 5.79, 6.79], [1.96, 10.84, 7.51], [2.72, 2.29, 8.04], [5.55, 4.89, 4.96], [8.04, 2.01, 8.54], [6.62, 0.12, 10.0], [9.97, 6.72, 5.55], [10.27, 7.38, 2.74], [8.1, 0.31, 3.8], [9.02, 2.17, 5.68], [8.1, 5.69, 3.82], [10.77, 4.86, 3.87], [2.88, 2.02, 1.06], [4.33, 2.51, 5.73], [9.75, 10.12, 1.76], [5.07, 3.86, 8.2], [11.13, 9.33, 8.42], [5.55, 7.33, 4.27], [2.31, 9.04, 9.79], [0.46, 2.85, 2.2], [5.62, 1.76, 0.82], [4.33, 0.2, 2.77], [9.83, 6.67, 8.07], [8.31, 1.9, 0.1]], "O": [[7.2, 4.12, 10.13], [2.89, 10.6, 4.81], [8.84, 8.73, 9.73], [0.05, 1.61, 8.19], [5.27, 1.21, 7.9], [2.89, 6.45, 8.84], [0.39, 1.07, 0.25], [9.82, 3.49, 9.88], [1.5, 6.67, 11.08], [6.62, 7.01, 0.28], [2.72, 9.21, 2.58], [4.73, 4.43, 11.01], [1.51, 0.23, 2.57], [1.22, 1.17, 5.86], [7.88, 9.05, 3.05], [4.05, 7.23, 11.06], [7.19, 10.86, 1.23], [7.23, 10.88, 7.5], [8.62, 8.64, 7.18], [9.04, 2.89, 3.1], [3.08, 5.84, 3.86], [7.29, 6.42, 6.34], [2.14, 8.32, 7.12], [5.82, 6.06, 9.21], [9.8, 4.42, 1.25], [6.7, 2.54, 4.19], [3.87, 6.44, 6.37], [0.44, 9.92, 5.25], [10.37, 4.32, 6.91], [4.49, 3.08, 3.04], [5.61, 8.61, 9.54]], "Si": [[2.51, 6.75, 7.29], [1.33, 1.57, 1.53], [2.64, 7.43, 10.19], [1.61, 10.84, 5.79], [2.88, 10.75, 3.12], [1.5, 1.24, 7.55], [9.72, 6.2, 3.86], [9.37, 8.69, 2.49], [8.29, 2.86, 9.96], [6.9, 0.89, 0.22], [4.33, 2.55, 7.43], [10.86, 5.86, 6.85], [5.26, 3.22, 4.55], [4.34, 1.67, 1.9], [5.58, 7.25, 10.35], [5.59, 4.44, 9.68], [9.8, 8.39, 8.47], [6.82, 0.85, 8.47], [8.75, 7.09, 6.69], [6.76, 6.16, 4.64], [4.37, 6.19, 4.73], [8.25, 10.7, 2.44], [8.28, 1.92, 4.23], [1.53, 9.36, 8.31], [10.41, 3.78, 2.63]]}}, "density": {"method": "The volume that VASP's r²SCAN+rVV10 gave after the learned potential's quench.", "known_error": "It was 4% from the measured density (root mean square) in 45 oxide glasses and dense films.", "g_per_cm3": 3.82}, "thermal_conductivity": {"method": "Calculated by the harmonic theory of Allen and Feldman, in r²SCAN+rVV10 without spin, by our plane-wave PAW DFT code. That relaxed the cell's atoms again at its volume, to 0.003 eV/Å, and found its force constants by perturbation theory, at 500 eV and Γ. They were interpolated to 4×4×4 wavevectors, with the long-ranged forces of the Born charges. A mode's diffusivity sums its couplings to the others by the heat flux, and we gave that sum's delta function a Gaussian's standard deviation of 1.4 meV, which is four spacings of the lower half of the modes. The modes have Bose–Einstein statistics, and the structure is frozen at every temperature. Anharmonicity, the long free paths of sound waves, any electrons' heat and a film's interfaces are left out.", "known_error": "It usually reads low, and it failed its check on films. For about 55 bulk oxide glasses at room temperature, it gave a median 0.8 of the measured value, and 0.65 to 1.1 for eight in ten. About a quarter of those were measured as diffusivities, which we multiplied by our own heat capacities. For 19 oxide and nitride films the median was 0.8 too, but that range was 0.5 to 1.6, and it predicted the changes between one laboratory's films no better than assuming none. In–Zn and In–Ga–Zn oxides read 0.45 to 0.75, and no oxide of Hf or Zr could be checked. Other temperatures are nearly unchecked, and the cold values can be much lower still, as Si₃N₄'s was at 100 K.", "at_300_k_w_per_m_k": 0.665, "along_x_y_and_z_at_300_k_w_per_m_k": [0.786, 0.633, 0.575], "by_temperature_w_per_m_k": {"100 K": 0.332, "150 K": 0.461, "200 K": 0.552, "250 K": 0.617, "300 K": 0.665, "400 K": 0.727, "500 K": 0.764, "600 K": 0.788}}, "dielectric_response": {"method": "Perturbation theory in r²SCAN+rVV10 by our DFT code, on a shifted 2×2×2 mesh, with the ions' part from the harmonic modes at Γ. One soft mode can dominate that part in a cell.", "known_error": "These weren't themselves checked against measurements. In 356 oxide cells both constants were a median 2% above those of a method in VASP, whose static constant erred by about 25% against measured oxides. That one was 1.6 to 1.8 times too high for five of nine films with much La or Zr, and only 0.4 to 0.6 of the four highest measured constants, those of Nb₂O₅, SrTa₂O₆, LaLuO₃ and a bismuth borate.", "electronic_dielectric_constant": 3.29, "static_dielectric_constant": 11.1, "mean_born_charges_e": {"Ba": 2.67, "Mg": 1.96, "N": -2.27, "O": -1.98, "Si": 2.95}}, "notes_on_the_results": {"remarks": ["One melt gave no relaxation. The relaxation stalled."]}, "run_times": ["r²SCAN+rVV10 relaxation, perturbation theory with a field and Allen–Feldman sums in our DFT code (97 atoms): 408 s on 16 vCPUs (AMD EPYC)."]}